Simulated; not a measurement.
{"series": "Rh(Cp)* + O* → Rh* + cyclo[CH(O)CHCHCHCH]* (Cp is cyclopentadienyl, C5H5), on the clean faces of conductors", "what_changes": "the face", "about": "These values are gathered from the members' own records, and the series may have further members that aren't given here. A pair of members is compared in the methods that have both. The methods disagree on it if two put it in opposite orders, each by more than any stated margin, and it's otherwise too close to tell if one is within that margin. Signs are counted likewise. A percentage is null where the mean size is within the margin. Agreement between methods doesn't show that they're right.", "quantities": [{"quantity": "the reaction's energy, in eV", "methods_and_checks": ["Plane-wave PAW DFT. rev-vdW-DF2 made the structures and vibrations, from starts that learned potentials proposed, and r²SCAN+rVV10, optB88-vdW and RPBE are single points on those structures. optB88-vdW is close kin to rev-vdW-DF2, so their agreement shows little, and RPBE has no dispersion, so it binds large fragments too weakly. A star marks what is adsorbed. Each fragment is alone in its cell on a clean face, where a film that grows is crowded and rough. Energies are electronic, with no zero-point energy unless they say so. Against 9 binding energies of H, O and small molecules on Ru, Rh and Ir, derived from measurements, the mean absolute error was 0.33 eV (29% of the mean size) in rev-vdW-DF2, 0.49 (43%) in r²SCAN+rVV10, 0.33 (29%) in optB88-vdW and 0.29 (25%) in RPBE. In rev-vdW-DF2, all of them were too strong. RPBE's error is mostly that of NH₃ and two alkanes, which it binds too weakly or not at all. In rev-vdW-DF2, 7 differences between them of over 0.2 eV (0.61 on average) were 25% off, and 100% had the right sign. So rev-vdW-DF2 missed our pass mark (0.2 eV and 25%, with differences under 50% off and 85% right in sign). Trends between faces are barely tested. No measured case had a halogen, a precursor or a large ligand, or was on Mo or a compound. In all 26 whole reactions that were checked against tabulated enthalpies (of metal halides, carbonyls and RuO₄), all four methods put the way from the gaseous precursor to the film too far uphill, by a mean 1.6 to 1.9 eV a molecule (47% to 57% of the mean size). Their spread doesn't show this error, and how it's shared among the steps is unknown."], "members": [{"member": "Rh(100)", "rev-vdW-DF2": 0.36, "r²SCAN+rVV10": 0.34, "optB88-vdW": 0.39, "RPBE": 0.89}, {"member": "Rh(111)", "rev-vdW-DF2": 1.06, "r²SCAN+rVV10": 1.12, "optB88-vdW": 1.11, "RPBE": 1.64}, {"member": "Rh(211)", "note": "Rh(Cp)* has a ring that lies on the slab, and holds its Rh by only one carbon, so it's well on the way to splitting.", "rev-vdW-DF2": 1.03, "r²SCAN+rVV10": 1.07, "optB88-vdW": 1.0, "RPBE": 1.07}], "agreement": {"margin": 0.05, "all methods but RPBE": {"on_each_member's_sign": {"agree": 3, "disagree": 0}, "on_each_pair's_order": {"agree": 2, "disagree": 0, "too_close_to_tell": 1}}, "all methods": {"on_each_member's_sign": {"agree": 3, "disagree": 0}, "on_each_pair's_order": {"agree": 2, "disagree": 0, "too_close_to_tell": 1}}, "r²SCAN+rVV10 against rev-vdW-DF2": {"on_each_member's_sign": {"agree": 3, "disagree": 0}, "on_each_pair's_order": {"agree": 2, "disagree": 0, "too_close_to_tell": 1}, "mean_difference": 0.0267, "mean_absolute_difference_as_percent_of_the_mean_size": 4.9, "mean_absolute_difference_in_changes_between_members_as_percent_of_their_mean_size": 11.4}, "optB88-vdW against rev-vdW-DF2": {"on_each_member's_sign": {"agree": 3, "disagree": 0}, "on_each_pair's_order": {"agree": 2, "disagree": 0, "too_close_to_tell": 1}, "mean_difference": 0.0167, "mean_absolute_difference_as_percent_of_the_mean_size": 4.5, "mean_absolute_difference_in_changes_between_members_as_percent_of_their_mean_size": 11.4}, "RPBE against rev-vdW-DF2": {"on_each_member's_sign": {"agree": 3, "disagree": 0}, "on_each_pair's_order": {"agree": 2, "disagree": 0, "too_close_to_tell": 1}, "mean_difference": 0.383, "mean_absolute_difference_as_percent_of_the_mean_size": 46.9, "mean_absolute_difference_in_changes_between_members_as_percent_of_their_mean_size": 77.1}}}, {"quantity": "the barrier, as the rise from the reactants to the highest of them, the top and the products, in eV", "methods_and_checks": ["Plane-wave PAW DFT. rev-vdW-DF2 made the structures and vibrations, from starts that learned potentials proposed, and r²SCAN+rVV10, optB88-vdW and RPBE are single points on those structures. optB88-vdW is close kin to rev-vdW-DF2, so their agreement shows little, and RPBE has no dispersion, so it binds large fragments too weakly. A star marks what is adsorbed. Each fragment is alone in its cell on a clean face, where a film that grows is crowded and rough. Energies are electronic, with no zero-point energy unless they say so. Against 15 barriers of small molecules on Ru, Rh, Ir and NiAl, derived from measurements (three are those of functionals that match molecular beams, one of them RPBE), the mean absolute error was 0.41 eV (46% of the mean size) in rev-vdW-DF2, 0.50 (55%) in r²SCAN+rVV10, 0.35 (39%) in optB88-vdW and 0.16 (18%) in RPBE. On average rev-vdW-DF2 put the 7 from the gas 0.56 eV (77%) too low, the 5 splittings on the surface 0.29 eV (31%) too low and the 3 recombinations 0.28 eV (22%) too high. In rev-vdW-DF2, 29 differences between them of over 0.2 eV (0.87 on average) were 58% off, and 86% had the right sign. So rev-vdW-DF2 missed our pass mark (0.2 eV and 25%, with differences under 50% off and 85% right in sign). RPBE met it. Trends between faces are barely tested. No measured case had a halogen, a precursor or a large ligand, or was on Mo or a silicide. In all 26 whole reactions that were checked against tabulated enthalpies (of metal halides, carbonyls and RuO₄), all four methods put the way from the gaseous precursor to the film too far uphill, by a mean 1.6 to 1.9 eV a molecule (47% to 57% of the mean size). Their spread doesn't show this error, and how it's shared among the steps is unknown."], "members": [{"member": "Rh(100)", "rev-vdW-DF2": 1.82, "r²SCAN+rVV10": 1.93, "optB88-vdW": 1.88, "RPBE": 2.5}, {"member": "Rh(111)", "rev-vdW-DF2": 2.18, "r²SCAN+rVV10": 2.29, "optB88-vdW": 2.24, "RPBE": 2.73}, {"member": "Rh(211)", "note": "Rh(Cp)* has a ring that lies on the slab, and holds its Rh by only one carbon, so it's well on the way to splitting. ", "rev-vdW-DF2": 2.28, "r²SCAN+rVV10": 2.37, "optB88-vdW": 2.24, "RPBE": 2.42}], "agreement": {"margin": 0.05, "all methods but RPBE": {"on_each_member's_sign": {"agree": 3, "disagree": 0}, "on_each_pair's_order": {"agree": 2, "disagree": 0, "too_close_to_tell": 1}}, "all methods": {"on_each_member's_sign": {"agree": 3, "disagree": 0}, "on_each_pair's_order": {"agree": 1, "disagree": 2}}, "r²SCAN+rVV10 against rev-vdW-DF2": {"on_each_member's_sign": {"agree": 3, "disagree": 0}, "on_each_pair's_order": {"agree": 3, "disagree": 0}, "mean_difference": 0.103, "mean_absolute_difference_as_percent_of_the_mean_size": 4.9, "mean_absolute_difference_in_changes_between_members_as_percent_of_their_mean_size": 4.3}, "optB88-vdW against rev-vdW-DF2": {"on_each_member's_sign": {"agree": 3, "disagree": 0}, "on_each_pair's_order": {"agree": 2, "disagree": 0, "too_close_to_tell": 1}, "mean_difference": 0.0267, "mean_absolute_difference_as_percent_of_the_mean_size": 2.5, "mean_absolute_difference_in_changes_between_members_as_percent_of_their_mean_size": 21.7}, "RPBE against rev-vdW-DF2": {"on_each_member's_sign": {"agree": 3, "disagree": 0}, "on_each_pair's_order": {"agree": 1, "disagree": 2}, "mean_difference": 0.457, "mean_absolute_difference_as_percent_of_the_mean_size": 21.8, "mean_absolute_difference_in_changes_between_members_as_percent_of_their_mean_size": 117.4}}}]}